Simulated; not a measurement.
{"formula": "TaS3", "space_group": "P2_1/m", "property": "core-level shift in X-ray photoemission", "of": {"line": "S 2p", "reference": "2H-TaS₂, in space group 194"}, "method": {"name": "r²SCAN without spin–orbit coupling, with a core electron lifted to the Fermi level on one atom in a supercell of 72 atoms, and the valence electrons relaxed (ΔSCF). Our own script subtracts the reference crystal's result", "program": "VASP 6.6.1", "known_error": "In our tests on 43 lines of metals it missed the measured shifts by 0.3 eV on average, and Pd's and Pt's in intermetallics were about 0.6 too high."}, "notes": ["The sites of S are numbered as the structure lists them, and a value without a site is the mean over its atoms.", "A positive shift is a higher binding energy than the reference's. The initial-state part is from the level's depth in the ground state, and the screening part is positive where the hole is screened less well than in the reference. Satellites, vibrations and surfaces are left out.", "The level's depth is from the crystal's own cell, and the screening part from two runs of the supercell with the same settings, with the hole and without. There the hole's atom is a species of its own, and the others may have softer PAW files.", "The reference was calculated at its measured structure."], "structure": {"cell": {"a": 9.56, "b": 3.349, "c": 14.738, "beta": 107.66}, "sites": [["Ta", "2e", 0.024, 0.25, 0.3815], ["Ta", "2e", 0.339, 0.25, 0.0409], ["Ta", "2e", 0.3947, 0.25, 0.7023], ["S", "2e", 0.1265, 0.25, 0.5642], ["S", "2e", 0.4051, 0.25, 0.2238], ["S", "2e", 0.4612, 0.25, 0.9062], ["S", "2e", 0.5845, 0.25, 0.4158], ["S", "2e", 0.7705, 0.25, 0.2536], ["S", "2e", 0.7718, 0.25, 0.5997], ["S", "2e", 0.8251, 0.25, 0.0693], ["S", "2e", 0.8398, 0.25, 0.9315], ["S", "2e", 0.9344, 0.25, 0.7343]], "relaxed_in": "r²SCAN+rVV10", "starting_structure": "a measured one from the Crystallography Open Database"}, "values": {"binding_energy_from_the_fermi_level_eV": 162.18, "binding_energy_shift_eV": 1.37, "initial_state_part_eV": 1.33, "screening_part_eV": 0.04, "binding_energy_from_the_fermi_level_by_site_eV": {"S1": 162.07, "S2": 161.63, "S3": 161.97, "S4": 161.12, "S5": 161.65, "S6": 162.88, "S7": 163.0, "S8": 162.81, "S9": 162.5}, "binding_energy_shift_by_site_eV": {"S1": 1.26, "S2": 0.82, "S3": 1.16, "S4": 0.31, "S5": 0.84, "S6": 2.07, "S7": 2.19, "S8": 2.0, "S9": 1.69}, "initial_state_part_by_site_eV": {"S1": 1.22, "S2": 0.73, "S3": 1.12, "S4": 0.39, "S5": 0.76, "S6": 1.99, "S7": 2.09, "S8": 1.95, "S9": 1.72}, "screening_part_by_site_eV": {"S1": 0.04, "S2": 0.09, "S3": 0.04, "S4": -0.08, "S5": 0.08, "S6": 0.08, "S7": 0.1, "S8": 0.05, "S9": -0.03}, "counted_from": "the Fermi level", "reference_counted_from": "the Fermi level"}, "ground_state": {"method": "r²SCAN+rVV10", "program": "our DFT code", "energy_above_hull_meV_per_atom": 0, "magnetic_order": "none"}, "run_times": {"this_property": ["VASP, r²SCAN ground state with its core levels, 2 runs: 26 s (6 atoms, 900 k-points) and 9.1 min (24 atoms, 216 k-points) on 16 vCPUs.", "VASP, r²SCAN ΔSCF core-level binding energy from a ground state and a core-hole run, 10 runs: from 13 min (54 atoms, 48 k-points) to 25 min (72 atoms, 24 k-points) on 16 vCPUs, summing to 3.0 h.", "Together these used 50 vCPU-hours.", "Its runs, timed or not, include those on its reference."]}}